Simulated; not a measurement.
{"formula": "K5Y2Si4O13F", "space_group": "P2_1/m", "property": "spin–orbit splittings at the band edges", "method": {"name": "r²SCAN with spin–orbit coupling", "program": "dft", "known_error": "In our tests on 11 semiconductors with no atom heavier than tellurium, r²SCAN's split-off energies were typically 5% under the measured ones (in Carrier and Wei, arXiv:cond-mat/0403409), while its gaps are usually too narrow, and its spin splittings have had only one test against measurement (Sakano et al., arXiv:1205.3005)."}, "notes": ["The bands, and so the gap, were made self-consistent with spin–orbit coupling, with no atom moved.", "The crystal has an inversion, which with time reversal keeps every level twofold, so no band's spins are split.", "Coordinates of k are in the reciprocal axes of the conventional cell.", "The remaining notes are on the crystal's structure and ground state.", "The gap in r²SCAN is typically 20 to 30% too narrow, by our tests."], "values": {"r²SCAN_gap_without_the_coupling_eV": 5.17, "r²SCAN_gap_with_the_coupling_eV": 5.17, "valence_top_at": "near k = (0.33, 0, 0.17)", "conduction_bottom_at": "Γ", "valence_spin_splitting_meV": 0, "valence_spin_splitting_coefficient_α_eV_Å": 0, "conduction_spin_splitting_meV": 0, "conduction_spin_splitting_coefficient_α_eV_Å": 0}, "structure": {"cell": {"a": 7.145, "b": 5.779, "c": 17.972, "beta": 92.45}, "sites": [["K", "2e", 0.0246, 0.25, 0.2502], ["K", "2e", 0.2932, 0.25, 0.6838], ["K", "2e", 0.2984, 0.25, 0.4949], ["K", "2e", 0.6284, 0.25, 0.8049], ["K", "2e", 0.7687, 0.25, 0.0107], ["Y", "2e", 0.0944, 0.25, 0.8691], ["Y", "2e", 0.8303, 0.25, 0.6099], ["Si", "2e", 0.2129, 0.25, 0.0766], ["Si", "2e", 0.4615, 0.25, 0.3261], ["Si", "2e", 0.5836, 0.25, 0.168], ["Si", "2e", 0.8362, 0.25, 0.4166], ["O", "2e", 0.1806, 0.25, 0.9865], ["O", "2e", 0.431, 0.25, 0.2343], ["O", "2e", 0.446, 0.25, 0.0917], ["O", "2e", 0.6891, 0.25, 0.3413], ["O", "2e", 0.7195, 0.25, 0.4921], ["O", "4f", 0.0441, 0.5161, 0.5929], ["O", "4f", 0.1268, 0.0179, 0.1126], ["O", "4f", 0.2931, 0.5173, 0.8283], ["O", "4f", 0.3739, 0.0146, 0.3558], ["F", "2e", 0.9592, 0.25, 0.742]], "relaxed_in": "r²SCAN", "starting_structure": "a calculated one from the Materials Project"}, "ground_state": {"method": "r²SCAN", "program": "dft", "energy_above_hull_meV_per_atom": 0, "magnetic_order": "none"}, "notes_on_the_results": {"notes": ["Without the coupling, neither edge is a threefold level that lies clear of the other bands, so no split-off energy is given."]}, "run_times": {"this_property": ["r²SCAN+SOC single point with band energies (50 atoms, 12 k-points, with a search for the band edges over many further k-points): 37 s on 16 vCPUs (AMD EPYC)."]}}